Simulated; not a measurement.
{"formula": "BaMgAgZn2", "space_group": "Imm2", "property": "electric field gradients and quadrupole couplings", "method": {"name": "r²SCAN", "program": "dft", "known_error": "In our tests on 74 crystals, 83 quadrupole couplings of various elements lay typically 10% from the measured ones, and within 25% four times in five, though small ones can be far off."}, "notes": ["The gradients are for atoms at rest. Vzz is the tensor's principal value of largest size. A coupling is the size of eQVzz/h, for the isotope's tabulated quadrupole moment Q (Stone, IAEA, INDC(NDS)-0833, 2021). A site's number counts its element's sites in the structure's order."], "caution": "Some of these results are doubtful; see the notes after them.", "structure": {"cell": {"a": 4.414, "b": 4.481, "c": 12.234}, "sites": [["Ba", "2a", 0, 0, 0], ["Mg", "2b", 0, 0.5, 0.2521], ["Ag", "2a", 0, 0, 0.6162], ["Zn", "2a", 0, 0, 0.3821], ["Zn", "2b", 0, 0.5, 0.7561]], "relaxed_in": "r²SCAN", "starting_structure": "a calculated one from the Alexandria database"}, "values": {"sites": {"Ba": {"Vzz_1e21_V_per_m2": -0.35, "asymmetry": 0.74, "isotope": "137Ba", "quadrupole_coupling_size_MHz": 1.98, "highest_NQR_line_MHz": 1.08}, "Mg": {"Vzz_1e21_V_per_m2": -0.27, "asymmetry": 0.88, "isotope": "25Mg", "quadrupole_coupling_size_MHz": 1.3, "highest_NQR_line_MHz": 0.352}, "Ag": {"Vzz_1e21_V_per_m2": -6.27, "asymmetry": 0.77}, "Zn1": {"Vzz_1e21_V_per_m2": -1.58, "asymmetry": 0.46, "Vzz_axis": "along c (towards a neighbouring Ag)", "isotope": "67Zn", "quadrupole_coupling_size_MHz": 4.65, "highest_NQR_line_MHz": 1.34}, "Zn2": {"Vzz_1e21_V_per_m2": 0.87, "asymmetry": 0.38, "Vzz_axis": "along b", "isotope": "67Zn", "quadrupole_coupling_size_MHz": 2.58, "highest_NQR_line_MHz": 0.753}}}, "ground_state": {"method": "r²SCAN", "program": "dft", "energy_above_hull_meV_per_atom": 67, "magnetic_order": "none"}, "notes_on_the_results": {"notes": ["At Ba, Mg and Ag, a coarser mesh of k-points may change the gradient by up to a quarter, or by 0.04 × 10²¹ V/m² where it is small.", "Where the asymmetry is near 1, Vzz's sign and axis say little."]}, "run_times": {"this_property": ["r²SCAN single point with electric field gradients (5 atoms, 3,600 k-points): 25 s on 16 vCPUs (AMD EPYC).", "r²SCAN single point with electric field gradients (5 atoms, 1,600 k-points): 39 s on 4 vCPUs (AMD EPYC).", "Together these used 9.3 vCPU-minutes."]}}